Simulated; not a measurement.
{"formula": "SrPd3Au9", "space_group": "C2/m", "property": "relaxed structure and formation energy", "method": {"name": "r²SCAN", "program": "dft", "known_error": "On alloys and other crystals with few anions or none in our tests, it missed measured formation enthalpies by 0.05 eV per atom and volumes by 1.5% on average. Its competing phases and elements may have used any of our builds. Put on one zero, their energies agreed within 0.13 meV per atom in nine of ten, but about one magnetic run in fifty ended in another state."}, "notes": ["A learned potential took the relaxation's first steps, and DFT finished it. No distortion of lower symmetry was looked for, except any that an order of spins or orbitals brings, so the crystal may be unstable against one.", "The values with spin–orbit coupling rest on a further run, with no atom moved. All the others leave it out.", "The hull is built from a list of measured and predicted phases of these elements, in the same method. Most of those were relaxed by a learned potential and then loosely by DFT, which in a few left the potential's cell as it was.", "In our tests the cohesive energies of 22 transition metals missed by 0.4 eV per atom on average, and a compound carries its elements' errors in proportion.", "The states at the Fermi level are averaged over about 0.1 eV.", "A label such as Pd1 counts that element's sites, in the structure's order.", "The formation energy is relative to fcc Sr (ferromagnetic in r²SCAN, unlike the real metal; the moments lower that metal by about 8 meV per Sr atom), fcc Pd (ferromagnetic in r²SCAN, unlike the real metal; the moments lower that metal by about 10 meV per Pd atom) and fcc Au.", "Our list of phases has no other structure of this formula, so none was compared."], "structure": {"cell": {"a": 5.625, "b": 13.145, "c": 7.085, "beta": 112.25}, "sites": [["Sr", "2a", 0, 0, 0], ["Pd", "2c", 0, 0, 0.5], ["Pd", "4e", 0.25, 0.25, 0], ["Au", "2d", 0, 0.5, 0.5], ["Au", "8j", 0.1094, 0.3897, 0.218], ["Au", "8j", 0.1535, 0.1742, 0.3417]], "relaxed_in": "r²SCAN", "before_relaxation": {"source": "a calculated one from the Alexandria database", "space_group": "C2/m", "cell": {"a": 5.648, "b": 13.333, "c": 7.167, "beta": 112.35}, "sites": [["Sr", "2a", 0, 0, 0], ["Pd", "2c", 0, 0, 0.5], ["Pd", "4e", 0.25, 0.25, 0], ["Au", "2d", 0, 0.5, 0.5], ["Au", "8j", 0.1099, 0.3894, 0.2181], ["Au", "8j", 0.1567, 0.1738, 0.3413]]}}, "values": {"formation_energy_eV_per_atom": -0.273, "energy_above_hull_meV_per_atom": 26, "cohesive_energy_eV_per_atom": 3.73, "band_gap_eV": 0.0, "states_at_fermi_level_per_eV_per_atom": 0.33, "unenhanced_sommerfeld_coefficient_mJ_per_K2_per_mol_of_atoms": 0.77, "density_g_per_cm3": 14.93, "volume_Å3_per_atom": 18.65, "magnetic_order": "none", "formation_energy_with_spin_orbit_eV_per_atom": -0.27, "band_gap_with_spin_orbit_eV": 0.0, "states_at_fermi_level_with_spin_orbit_per_eV_per_atom": 0.34, "dimensions_of_bonding": 3, "is_polar": false, "nearest_neighbours_Å": {"Pd–Au": 2.7, "Au–Au": 2.72, "Sr–Au": 3.2}, "neighbours": {"Sr": "14 Au at 3.20 to 3.59 Å and 6 Pd (2 at 3.54 and 4 at 3.57 Å)", "Pd1": "10 Au (4 at 2.76, 2 at 2.81 and 4 at 2.82 Å) and 2 Sr at 3.54 Å [icosahedron]", "Pd2": "8 Au at 2.70 to 2.85 Å, 2 Pd at 2.81 Å and 2 Sr at 3.57 Å [icosahedron]", "Au1": "8 Au (4 at 2.72 and 4 at 2.94 Å), 2 Pd at 2.81 Å and 2 Sr at 3.59 Å [icosahedron]", "Au2": "3 Pd (1 at 2.70, 1 at 2.73 and 1 at 2.76 Å), 7 Au at 2.72 to 3.12 Å and 2 Sr at 3.45 and 3.50 Å [distorted icosahedron]", "Au3": "3 Pd (1 at 2.80, 1 at 2.82 and 1 at 2.85 Å), 9 Au at 2.89 to 3.45 Å and 1 Sr at 3.20 Å"}, "lowest_mixture_of_other_formulas": [{"formula": "Pd3Au8", "space_group": "C2/m", "share_of_atoms": 0.462, "formation_energy_eV_per_atom": -0.099, "structure_is_from": "Alexandria"}, {"formula": "SrPdAu4", "space_group": "P-6m2", "share_of_atoms": 0.462, "formation_energy_eV_per_atom": -0.532, "structure_is_by_analogy": true}, {"formula": "Pd4Au7", "space_group": "P-1", "share_of_atoms": 0.077, "formation_energy_eV_per_atom": -0.107, "structure_is_by_analogy": true}], "energy_above_that_mixture_meV_per_atom": 26}, "notes_on_the_results": {"notes": ["The relaxed crystal is itself among the listed phases, one from Alexandria.", "No lower state came from starting with parallel spins."]}, "run_times": {"relaxation_and_ground_state": ["The learned potential PET-MAD, first guess at the structure, which DFT may not use (13 atoms): 11 s on 4 vCPUs (AMD EPYC).", "r²SCAN single point, 2 runs (13 atoms): 15 s (48 k-points, spin-polarised) and 17 s (160 k-points, light settings) on 4 vCPUs (AMD EPYC).", "r²SCAN single point, 3 runs (13 atoms): from 13 s (160 k-points, spin-polarised, light settings) to 18 s (420 k-points) on 16 vCPUs, summing to 48 s.", "r²SCAN relaxation (13 atoms, 192 k-points, 5 steps): 20 s on 16 vCPUs (AMD EPYC).", "r²SCAN single point with band energies (13 atoms, 240 k-points, bands at 294 k-points): 39 s on 16 vCPUs (AMD EPYC).", "r²SCAN single point with density of states (13 atoms, 80 k-points, 640-point k-mesh for the density of states): 21 s on 16 vCPUs (AMD EPYC).", "r²SCAN+SOC single point with density of states (13 atoms, 80 k-points, 640-point k-mesh for the density of states): 60 s on 16 vCPUs (AMD EPYC).", "Together these used 53 vCPU-minutes."]}}